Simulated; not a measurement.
{"formula": "Ba4Ga2O7", "space_group": "P2_1/c", "property": "band gap", "method": {"name": "HSE06, without phonons or spin–orbit coupling, but for the values that name the coupling", "program": "dft"}, "notes": ["HSE06's band edges were sought on its k-mesh, at points where the ground state's bands lie at or near their edges, and where its own levels pointed to a narrower gap. So a place that symmetry doesn't fix is usually taken from those bands, and is only rough.", "Coordinates of k are in the reciprocal axes of the conventional cell."], "values": {"band_gap_eV": 5.04, "gap_type": "indirect", "valence_top_at": "near k = (0.16, 0, −0.16)", "conduction_bottom_at": "Γ", "least_direct_gap_eV": 5.08, "least_direct_gap_at": "Γ", "band_gap_with_spin_orbit_eV": 5.04}, "structure": {"cell": {"a": 17.72, "b": 10.683, "c": 7.293, "beta": 98.77}, "sites": [["Ba", "4e", 0.0773, 0.0841, 0.6754], ["Ba", "4e", 0.0964, 0.7144, 0.5066], ["Ba", "4e", 0.2452, 0.2142, 0.9566], ["Ba", "4e", 0.2503, 0.5452, 0.7945], ["Ba", "4e", 0.4043, 0.7365, 0.5486], ["Ba", "4e", 0.4194, 0.1044, 0.6696], ["Ga", "4e", 0.0661, 0.0737, 0.2036], ["Ga", "4e", 0.2652, 0.5599, 0.299], ["Ga", "4e", 0.4106, 0.071, 0.187], ["O", "2a", 0, 0, 0], ["O", "4e", 0.0064, 0.6559, 0.1816], ["O", "4e", 0.1001, 0.5682, 0.8381], ["O", "4e", 0.1418, 0.1848, 0.1793], ["O", "4e", 0.1827, 0.5344, 0.4186], ["O", "4e", 0.2609, 0.0613, 0.6176], ["O", "4e", 0.2842, 0.7196, 0.2319], ["O", "4e", 0.3445, 0.1773, 0.2837], ["O", "4e", 0.3524, 0.0023, 0.9682], ["O", "4e", 0.4254, 0.5638, 0.8481], ["O", "4e", 0.4946, 0.1603, 0.1497]], "relaxed_in": "r²SCAN", "starting_structure": "a measured one from the Crystallography Open Database"}, "ground_state": {"method": "r²SCAN", "program": "dft", "energy_above_hull_meV_per_atom": 0, "band_gap_eV": 4.13, "magnetic_order": "none"}, "notes_on_the_results": {"notes": ["At their nearest, the two edges' k-points lie 0.14 Å⁻¹ apart.", "Spin–orbit coupling doesn't change the gap in r²SCAN on this structure, and so is taken not to change HSE06's."], "on_the_method": {"known_error": "In our tests on crystals other than halides to which it gave 4 to 6 eV, HSE06 missed 14 measured band gaps by 0.4 eV on average, nearly always too narrow, and 28 edges of absorption by as much, either way."}}, "run_times": {"this_property": ["HSE06 single point with band energies (78 atoms, 4 k-points, bands at 1 k-point): 72 s on 32 vCPUs (AMD EPYC).", "r²SCAN+SOC single point with band energies (78 atoms, 12 k-points, with a search for the band edges over many further k-points): 3.9 min on 16 vCPUs (AMD EPYC).", "Together these used 1.7 vCPU-hours.", "Of these, the runs added for a study of the band edges with spin–orbit coupling (methods run: r²SCAN+SOC) used 62 vCPU-minutes.", "A calculation may also rest on runs that weren't added for it."]}}